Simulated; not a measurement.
{"material": "amorphous Ta₆₄Nb₁₆Ti₁₃La₇ oxide", "family": "optical oxide films and glasses", "design": {"base": "Ta", "second": "Ti", "second_percent": 13, "third": "Nb", "third_percent": 16, "fourth": "La", "fourth_percent": 7}, "nominal_atomic_percent": {"La": 2.08, "Nb": 4.75, "O": 70.28, "Ta": 19.02, "Ti": 3.86}, "method": "One cell of this glass, which learned potentials quenched from the melt and DFT then relaxed. One cell's values scatter about the glass's. Springs kept the hot anions from pairing. So fast a quench leaves more disorder than a real glass has, and the composition may really crystallise or unmix. VASP then calculated the cells in r²SCAN+rVV10 at one k-point, without spin. A cell counts as relaxed if no force is over 0.15 eV/Å. A learned potential proposes how the ions follow a strain or a field, and directions in which it slides are pinned. That can leave one cell's modulus a fifth too high. The moduli are Voigt's averages, an upper bound. Neighbours are counted within 1.32 times the cation's usual distance to its three nearest anions, and their means are over the cations. The mean bond length averages each kind of bond's median. The formation energy is from the elements' crystals and molecules, whose runs had their own cutoff and k-meshes, with no correction. The electrons' responses are plain r²SCAN's. The spectrum is of independent electrons on a finer mesh, with the empty bands raised by HSE06's shift. Tauc's line is fitted where α is 30,000 to 200,000 per cm, and no gap is given where it ends well below the cells' lowest transitions. The index is at 633 nm, from ε∞ in a finite field, with that spectrum's dispersion.", "check_against_measurements": {"summary": "Against measurements on dense films and bulk glasses of oxides and oxynitrides, this method's mean error, and its root-mean-square error in a change, were: density 1% low and 5% (45 cases); Young's modulus 18% low and 21% (29 cases); index 1% high and 3% (34 cases); dielectric constant κ 3% low and 37% (76 cases); Tauc gap 13% low and 23% (31 cases, and 1 with no value). Over amorphous materials of all sorts, they were 1% high and 2% for 50 bond lengths, and 1% high and 13% for 53 coordination numbers. No formation energy or thermal conductivity was compared.", "properties": {"density": {"bar": "met", "least_change_taken_as_resolved": "12%"}, "Young's modulus": {"bar": "missed, with an error in a change of 21% (23% among films), against a bar of 11% and 64% for predicting no change", "least_change_taken_as_resolved": "26%"}, "refractive index": {"bar": "missed, with an error in a change of 4.1% among films, against a bar of 3.5% and 19% for predicting no change", "least_change_taken_as_resolved": "7%"}, "dielectric constant κ": {"bar": "missed, with an error in a change of 37% (45% among films), against a bar of 15% and 90% for predicting no change", "least_change_taken_as_resolved": "57%"}, "Tauc gap": {"bar": "missed, with an error in a change of 23%, against a bar of 9% and 39% for predicting no change", "least_change_taken_as_resolved": "26%"}, "mean bond length": {"bar": "missed, with an error in a change of 2.7% among films, against a bar of 2% and 22% for predicting no change", "least_change_taken_as_resolved": "4%"}, "mean coordination number": {"bar": "missed, with an error in a change of 13% (15% among films), against a bar of 10% and 69% for predicting no change", "least_change_taken_as_resolved": "17%"}}}, "atoms_in_the_cell": {"La": 2, "Nb": 5, "O": 71, "Ta": 19, "Ti": 4}, "density_g_per_cm3": 6.362, "youngs_modulus_gpa": 78.83, "mean_coordination": 5.833, "mean_bond_length_angstrom": 2.008, "formation_energy_ev_per_atom": -3.069, "bulk_modulus_gpa": 62.049, "shear_modulus_gpa": 30.595, "failures": [], "structure_from_the_learned_potential": {"cubic_cell_side_angstrom": 11.359, "positions_angstrom": {"La": [[9.815, 10.434, 7.303], [7.291, 10.043, 1.326]], "Nb": [[4.934, 4.624, 1.071], [8.496, 2.238, 4.953], [1.629, 1.063, 7.8], [3.216, 3.904, 9.306], [3.301, 9.622, 7.883]], "O": [[4.604, 7.585, 10.751], [1.533, 8.993, 10.971], [4.845, 9.449, 1.459], [4.544, 7.901, 3.899], [3.388, 0.245, 7.515], [3.733, 9.637, 9.608], [10.272, 4.64, 11.3], [6.425, 10.206, 3.391], [6.982, 0.96, 5.986], [2.187, 9.102, 5.978], [0.586, 4.628, 2.271], [5.192, 9.951, 7.105], [10.984, 9.795, 5.249], [9.134, 0.247, 2.205], [1.391, 0.579, 5.866], [8.341, 6.179, 10.071], [4.502, 0.653, 2.292], [8.248, 0.251, 11.073], [1.393, 3.53, 10.469], [3.146, 6.498, 5.775], [1.357, 10.237, 8.342], [5.843, 4.542, 2.998], [3.345, 5.061, 2.164], [1.941, 5.365, 8.894], [8.576, 2.953, 0.939], [6.92, 2.235, 3.776], [11.306, 0.11, 0.38], [5.115, 2.843, 1.065], [7.328, 3.78, 5.706], [8.536, 8.352, 8.373], [9.337, 0.483, 4.911], [7.895, 9.657, 6.247], [2.255, 2.765, 7.915], [1.144, 6.093, 0.132], [2.764, 7.722, 1.447], [10.344, 1.922, 10.304], [1.47, 0.869, 9.839], [6.762, 10.021, 9.034], [3.841, 4.816, 10.889], [5.714, 1.228, 8.342], [9.321, 2.665, 6.615], [6.421, 5.017, 11.105], [5.739, 0.402, 11.086], [1.442, 7.026, 3.572], [2.711, 9.704, 3.617], [10.737, 4.09, 8.655], [10.218, 6.057, 3.098], [4.391, 11.224, 4.981], [9.25, 9.002, 2.925], [8.516, 0.816, 8.508], [7.536, 7.077, 3.516], [3.106, 10.91, 0.28], [6.084, 7.469, 6.204], [6.126, 6.971, 8.581], [11.051, 1.129, 7.855], [8.517, 5.413, 1.494], [9.674, 7.804, 0.608], [7.341, 8.3, 11.002], [4.457, 4.762, 8.033], [10.844, 6.888, 9.442], [3.75, 7.753, 7.794], [4.674, 2.433, 5.754], [8.23, 3.345, 9.533], [5.606, 6.571, 1.635], [10.358, 9.683, 9.737], [3.84, 2.294, 10.12], [11.004, 2.471, 1.435], [2.384, 1.965, 1.042], [0.397, 11.019, 3.222], [9.489, 3.267, 3.655], [5.251, 5.379, 5.18]], "Ta": [[0.374, 5.228, 9.91], [9.397, 7.86, 10.089], [1.801, 6.047, 1.874], [5.826, 6.494, 3.482], [9.684, 2.524, 8.497], [6.908, 0.392, 9.506], [3.484, 8.938, 0.214], [4.068, 1.181, 0.411], [5.266, 0.715, 6.487], [10.013, 10.564, 3.637], [0.665, 10.437, 10.291], [5.847, 3.497, 4.708], [10.076, 4.243, 2.076], [4.611, 10.459, 3.267], [6.295, 6.867, 10.432], [9.538, 1.333, 0.617], [2.737, 7.888, 4.579], [6.834, 8.779, 7.393], [4.688, 6.331, 6.963]], "Ti": [[1.319, 10.529, 4.812], [9.074, 7.073, 2.316], [8.394, 4.487, 10.953], [0.936, 2.026, 0.06]]}}, "structure_relaxed_by_dft": {"cubic_cell_side_angstrom": 11.286, "positions_angstrom": {"La": [[9.858, 10.313, 7.341], [7.158, 10.048, 1.309]], "Nb": [[4.937, 4.578, 1.084], [8.387, 2.206, 4.94], [1.621, 1.099, 7.745], [3.218, 3.92, 9.247], [3.294, 9.559, 7.796]], "O": [[4.607, 7.492, 10.64], [1.544, 8.741, 10.825], [4.77, 9.42, 1.389], [4.492, 7.934, 3.874], [3.377, 0.264, 7.478], [3.744, 9.576, 9.518], [10.239, 4.6, 11.243], [6.338, 10.062, 3.402], [6.897, 0.932, 5.864], [2.187, 9.067, 5.954], [0.598, 4.534, 2.287], [5.17, 9.888, 6.996], [10.95, 9.713, 5.207], [9.02, 0.242, 2.219], [1.38, 0.62, 5.828], [8.332, 6.158, 10.027], [4.396, 0.569, 2.254], [8.138, 0.298, 10.996], [1.411, 3.547, 10.39], [3.12, 6.429, 5.744], [1.347, 10.2, 8.321], [5.864, 4.547, 2.944], [3.372, 5.004, 2.21], [1.968, 5.388, 8.836], [8.529, 2.939, 0.951], [6.856, 2.239, 3.684], [11.228, 0.099, 0.411], [5.041, 2.779, 1.045], [7.192, 3.723, 5.697], [8.526, 8.367, 8.361], [9.289, 0.491, 4.942], [7.934, 9.58, 6.179], [2.259, 2.796, 7.843], [1.135, 6.044, 0.161], [2.785, 7.617, 1.481], [10.293, 1.911, 10.245], [1.478, 0.943, 9.778], [6.677, 9.975, 8.949], [3.817, 4.805, 10.848], [5.677, 1.277, 8.225], [9.219, 2.716, 6.579], [6.403, 4.967, 11.023], [5.609, 0.343, 10.967], [1.377, 6.936, 3.577], [2.589, 9.596, 3.539], [10.664, 4.085, 8.607], [10.162, 5.984, 3.121], [4.234, 11.112, 4.932], [9.18, 8.942, 2.902], [8.478, 0.771, 8.427], [7.521, 7.03, 3.557], [2.833, 10.785, 0.18], [6.079, 7.419, 6.119], [6.16, 6.948, 8.501], [10.979, 1.17, 7.785], [8.465, 5.388, 1.496], [9.726, 7.704, 0.646], [7.38, 8.286, 10.957], [4.504, 4.727, 8.0], [10.805, 6.889, 9.341], [3.752, 7.697, 7.724], [4.557, 2.384, 5.644], [8.131, 3.283, 9.486], [5.623, 6.581, 1.607], [10.399, 9.641, 9.785], [3.812, 2.286, 10.074], [10.918, 2.432, 1.46], [2.337, 1.959, 1.059], [0.355, 11.018, 3.204], [9.41, 3.224, 3.655], [5.187, 5.352, 5.094]], "Ta": [[0.377, 5.24, 9.846], [9.42, 7.903, 10.082], [1.791, 5.953, 1.906], [5.8, 6.503, 3.466], [9.609, 2.519, 8.438], [6.837, 0.427, 9.412], [3.438, 8.789, 0.171], [3.966, 1.138, 0.41], [5.178, 0.7, 6.405], [9.918, 10.494, 3.655], [0.868, 10.393, 10.332], [5.753, 3.459, 4.627], [9.993, 4.194, 2.091], [4.515, 10.289, 3.257], [6.344, 6.825, 10.361], [9.489, 1.294, 0.631], [2.675, 7.815, 4.564], [6.841, 8.734, 7.329], [4.699, 6.284, 6.898]], "Ti": [[1.318, 10.511, 4.746], [9.043, 7.028, 2.333], [8.364, 4.458, 10.879], [0.897, 2.084, 0.044]]}}, "run_times": ["melt and quench on the learned potential PET-MAD-S 1.6 (with VASP's single points, to correct its pressure), 6 runs (101 atoms): 7,502 to 13,390 s each on 4 vCPUs (AMD EPYC).", "r²SCAN+rVV10 relaxation in VASP, 6 runs (101 atoms): 641 to 2,567 s each on 16 vCPUs (AMD EPYC, Intel Xeon).", "r²SCAN response to a field in VASP, 4 runs (101 atoms): 4,491 to 5,390 s each on 16 vCPUs (AMD EPYC, Intel Xeon).", "r²SCAN+rVV10 force constants in VASP, 4 runs (101 atoms): 670 to 1,999 s each on 16 vCPUs (Intel Xeon).", "r²SCAN+rVV10 elastic constants in VASP, 6 runs (101 atoms): 1,033 to 2,485 s each on 16 vCPUs (AMD EPYC, Intel Xeon).", "HSE06 levels in VASP, 4 runs (101 atoms): 321 to 434 s each on 16 vCPUs (AMD EPYC).", "r²SCAN optical spectrum in VASP, 4 runs (101 atoms): 1,030 to 1,432 s each on 16 vCPUs (AMD EPYC).", "r²SCAN response to a field in VASP (again, by damped steps, as the Born charges had missed their sum rule) (101 atoms): 2,950 s on 16 vCPUs (Intel Xeon)."]}